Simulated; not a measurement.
{"formula": "Pd5Au2Bi", "space_group": "I4/mmm", "property": "electric field gradients and quadrupole couplings", "method": {"name": "r²SCAN", "program": "our DFT code", "known_error": "These runs use's own PAW data, which differ from the ground state's."}, "notes": ["Spin–orbit coupling is left out, which can move the gradients at and beside Au and Bi. In our tests it moved some heavy elements' by next to nothing, and Bi's in Bi₂Se₃ by over half."], "caution": "Some of these results are doubtful; see the notes after them.", "structure": {"cell": {"a": 4.146, "c": 15.495}, "sites": [["Pd", "2a", 0, 0, 0], ["Pd", "8g", 0, 0.5, 0.1262], ["Au", "4e", 0, 0, 0.2488], ["Bi", "2b", 0, 0, 0.5]], "relaxed_in": "r²SCAN", "starting_structure": "a calculated one from the Alexandria database"}, "values": {"sites": {"Pd1": {"Vzz_1e21_V_per_m2": -7.64, "asymmetry": 0.0, "isotope": "105Pd", "quadrupole_coupling_size_MHz": 122, "highest_NQR_line_MHz": 36.6}, "Pd2": {"Vzz_1e21_V_per_m2": -5.11, "asymmetry": 0.13, "isotope": "105Pd", "quadrupole_coupling_size_MHz": 81.5, "highest_NQR_line_MHz": 24.4}, "Au": {"Vzz_1e21_V_per_m2": 2.42, "asymmetry": 0.0, "isotope": "197Au", "quadrupole_coupling_size_MHz": 32.0, "highest_NQR_line_MHz": 16.0}, "Bi": {"Vzz_1e21_V_per_m2": -9.69, "asymmetry": 0.0, "Vzz_axis": "along c", "isotope": "209Bi", "quadrupole_coupling_size_MHz": 98.9, "highest_NQR_line_MHz": 16.5}}}, "ground_state": {"method": "r²SCAN", "program": "our DFT code", "energy_above_hull_meV_per_atom": 0, "magnetic_order": "none"}, "notes_on_the_results": {"notes": ["The gradients are for atoms at rest. Vzz is the tensor's principal value of largest size. A coupling is the size of eQVzz/h, for the isotope's tabulated quadrupole moment Q (Stone, IAEA, INDC(NDS)-0833, 2021, and for Bi arXiv:2503.19488). A site's number counts its element's sites in the structure's order.", "By Löwdin's projections in our DFT code, Bi's p orbital along the axis of Vzz holds 1.04 electrons, and the two across it 1.00 each on average. These counts move charge from anions to cations, so they compare only between sites with like neighbours, and to about 0.03 electron. In our tests an imbalance of under 0.2 electron followed the gradient poorly.", "The gradient at Pd1 and Pd2 is what is left of large parts that cancel. In our repeats of gradients over 0.3 × 10²¹ V/m² that passed our other checks, our DFT code's and VASP's sizes differed by over a quarter at 3 of 36 sites of Pd.", "The gradient at Au is less sure than the known error says. Those of linear gold(I) were 11 to 38% too small, and those of square-planar gold(III) up to 1.9 mm/s off, most of all where the measured one is near zero.", "At Pd1, Pd2 and Au, a coarser mesh of k-points may change the gradient by up to a quarter, or by 0.04 × 10²¹ V/m² where it is small."]}, "run_times": {"this_property": ["Our DFT code, r²SCAN single point with electric field gradients (8 atoms, 3,087 k-points): 84 s on 4 vCPUs (Intel Xeon).", "Our DFT code, r²SCAN single point with electric field gradients on a coarser k-mesh as a check (8 atoms, 1,728 k-points): 82 s on 4 vCPUs (Intel Xeon).", "Our DFT code, r²SCAN single point (8 atoms, 800 k-points): 21 s on 4 vCPUs (AMD EPYC).", "Together these used 12 vCPU-minutes."]}}